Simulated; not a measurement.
{"formula": "Fe(SO4)(OH)", "space_group": "C2/c", "property": "orbital make-up of the electronic states", "method": {"name": "r²SCAN+U (U = 2.5 eV on Fe), with Löwdin's projections of the states", "program": "our DFT code", "known_error": "In our tests on eleven compounds of Cr to Ni, VASP's U, which acts on other orbitals than our DFT code's, gave the d states 1 to 9 points more of the valence edge, in one made the lowest empty state another band's, and moved the d states' centre up by up to 0.4 eV and the anion's p down by up to 0.6 in the five where those were compared, while another choice of orbitals often changes a share by 10 to 60% of itself."}, "notes": ["Our DFT code projects the states on free atoms' orbitals, made orthogonal by Löwdin's method, and our own script averages over energy, so counts and shares are approximate.", "A shell's centre is the mean energy of the middle 80% of its filled states, over all its element's atoms, and its marks are the means around their 10% and 90% points. Its count includes its share of the bonds, so a formally empty shell has one too.", "What a shell has below the lowest energy that is counted, as in the 2s bands of N, O and F, is left out, so its count can be short.", "Energies are from the valence-band top, and states are counted down to −12 eV. A shell may have gaps between its marks, so its centre is a mean and needn't be a level. Weight in a distant band can pull a mark far out, and the centre too.", "The U lowers the filled states of the shell that it acts on and raises the empty ones, so these figures depend on its size.", "The shares of the highest filled and the lowest empty state are means over any states that are degenerate with them. Those within 0.3 eV can differ, since a flatter band nearby can outweigh that state.", "The rest of the states lies in shells that aren't named, such as most elements' outer s, or in no orbital, as between the atoms. Most metals' empty p shells aren't projected on, so their neighbours' counts and shares take in part of that weight.", "The remaining notes are on the crystal's structure and ground state.", "In our tests on oxides, the gap in r²SCAN with a U missed measured ones by 0.5 eV on average, and was about as often too wide as too narrow.", "r²SCAN+U can choose the wrong magnetic order, or give one to a crystal that really has none."], "structure": {"cell": {"a": 7.431, "b": 7.178, "c": 7.372, "beta": 119.78}, "sites": [["Fe", "4a", 0, 0, 0], ["H", "4e", 0, 0.2289, 0.25], ["S", "4e", 0, 0.6166, 0.25], ["O", "4e", 0, 0.0938, 0.25], ["O", "8f", 0.0026, 0.2657, 0.9159], ["O", "8f", 0.1818, 0.4929, 0.3398]], "relaxed_in": "r²SCAN+U (U = 2.5 eV on Fe)", "starting_structure": "a calculated one from the Open Quantum Materials Database"}, "values": {"filled_shells": {"Fe 3d": {"electrons_per_atom": 5.6, "centre_eV": -5.66, "lower_mark_eV": -7.6, "upper_mark_eV": -1.8}, "H 1s": {"electrons_per_atom": 0.3, "centre_eV": -5.43, "lower_mark_eV": -7.1, "upper_mark_eV": -3.8}, "S 3p": {"electrons_per_atom": 1.2, "centre_eV": -6.39, "lower_mark_eV": -7.8, "upper_mark_eV": -3.2}, "O 2p": {"electrons_per_atom": 5.0, "centre_eV": -3.05, "lower_mark_eV": -7.3, "upper_mark_eV": -0.5}}, "shares_within_0.3_eV_of_the_valence_band_top_percent": {"O 2p": 91, "Fe 3d": 7, "the rest": 2}, "shares_within_0.3_eV_of_the_conduction_band_bottom_percent": {"Fe 3d": 91, "O 2p": 7, "the rest": 1}, "shares_of_the_highest_filled_state_percent": {"O 2p": 85, "Fe 3d": 12, "the rest": 3}, "shares_of_the_lowest_empty_state_percent": {"Fe 3d": 92, "O 2p": 5, "S 3p": 1, "the rest": 1}}, "ground_state": {"method": "r²SCAN+U", "program": "our DFT code", "energy_above_hull_meV_per_atom": 0, "magnetic_order": "antiferromagnetic"}, "run_times": {"this_property": ["Our DFT code, r²SCAN+U single point with density of states (32 atoms, 4×4×4 k-mesh, 648-point k-mesh for the density of states, spin-polarised): 84 s on 16 vCPUs (AMD EPYC)."]}}